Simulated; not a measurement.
{"formula": "RbC8", "space_group": "Fddd", "property": "relaxed structure and ground state", "method": {"name": "r²SCAN0", "program": "dft", "in_general": "The crystal is relaxed with density functional theory in a plane-wave PAW code, using r²SCAN0, a hybrid of r²SCAN with a quarter of exact exchange, with spin. DFT starts from a learned potential's guess (PET-MAD or PET-OMat) where that lies near the starting structure, and from the starting structure too where the guess goes far. A few collinear magnetic orders are tried wherever a moment survives, and the relaxation keeps the starting symmetry unless such an order lowers it. All this is at 0 K, for perfectly ordered crystals, without zero-point energy, spin–orbit coupling, a Hubbard U or long-range dispersion forces. Here r²SCAN relaxes each crystal first and searches its magnetic orders. r²SCAN0 then relaxes it again on a coarser k-mesh, and its energy is corrected to the usual mesh by the change that r²SCAN shows between the two. In HSE06, where we tested it, that leaves an error of about 2 meV per atom in an insulator, and up to 20 in a metal. Where both functionals give a crystal no moments and a gap of over 0.15 eV, and r²SCAN shows that the coarser mesh displaces its structure, that is corrected in the same way."}, "notes": ["r²SCAN0 began from r²SCAN's result, and ran on a coarser k-mesh. Its energy is corrected to the usual mesh by the change that r²SCAN shows between the two, which in a metal leaves it uncertain by 5 to 20 meV per atom."], "structure": {"origin_choice": 2, "cell": {"a": 4.927, "b": 8.532, "c": 22.578}, "sites": [["Rb", "8a", 0.125, 0.125, 0.125], ["C", "32h", 0.1244, 0.2919, 0], ["C", "32h", 0.1243, 0.2919, 0.5011]], "relaxed_in": "r²SCAN0", "starting_structure": "a calculated one from the Alexandria database", "before_relaxation": {"space_group": "Fddd", "origin_choice": 2, "cell": {"a": 4.96, "b": 8.593, "c": 22.802}, "sites": [["Rb", "8a", 0.125, 0.125, 0.125], ["C", "32h", 0.125, 0.2916, 0], ["C", "32h", 0.1249, 0.2917, 0.501]]}}, "values": {"volume_Å3_per_atom": 13.18, "density_g_per_cm3": 2.54, "formation_energy_eV_per_atom": -0.046, "band_gap_eV": 0.0, "magnetic_order": "none"}, "notes_on_the_results": {"notes": ["Relaxed RbC₈: space group Fddd, 18 atoms in the primitive cell, 13.18 Å³ per atom, 2.54 g/cm³", "Neighbours: Rb has 12 C (8 at 3.16 and 4 at 3.18 Å). C1 has 3 C (2 at 1.42 and 1 at 1.43 Å) and 2 Rb at 3.16 Å. C2 has 3 C (2 at 1.42 and 1 at 1.43 Å) and 1 Rb at 3.18 Å.", "Formation energy: −0.046 eV per atom, from bcc Rb (space group Im-3m) and graphite (space group P6_3/mmc).", "Magnetism: no moments.", "r²SCAN had relaxed the crystal to 13.35 Å³ per atom.", "Band gap (r²SCAN0): none, so it is a metal."]}, "run_times": {"this_calculation": ["The learned potential PET-MAD, first guess at the structure, which DFT may not use (18 atoms): 13 s on 4 vCPUs (AMD EPYC).", "r²SCAN single point, 3 runs (18 atoms): from 5 s (75 k-points) to 10 s (36 k-points, spin-polarised) on 4 vCPUs (AMD EPYC), summing to 22 s.", "r²SCAN single point, 3 runs (18 atoms): from 8 s (160 k-points, spin-polarised, light settings) to 19 s (400 k-points) on 16 vCPUs (Intel Xeon), summing to 37 s.", "r²SCAN relaxation (18 atoms, 243 k-points, 7 steps): 11 s on 16 vCPUs (Intel Xeon).", "r²SCAN0 relaxation (18 atoms, 75 k-points, 5 steps): 4.3 min on 16 vCPUs (Intel Xeon).", "Together these used 84 vCPU-minutes."]}}